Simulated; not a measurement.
{"formula": "Ni2ZrSn", "space_group": "Fm-3m", "property": "sound speeds, the Debye temperature, and rough estimates of the thermal conductivity", "method": {"name": "Christoffel's equation for sound, starting from the crystal as relaxed in revPBE", "program": "dft", "run_in": "revPBE", "by_quantity": ["Debye temperature, longitudinal speed of sound, transverse speed of sound: revPBE, from the elastic constants"], "in_general": "The elastic constants, from strained cells in the ground state's own method, give the speeds and the Debye temperature. Cahill's model gives the conductivity of a glass, and Slack's formula a rough one for the crystal, with no scattering calculated and the anharmonicity guessed from Poisson's ratio. In our test on 51 measured crystals, with r²SCAN's elastic constants, Slack's was typically off by a factor of 2.6, either way. The ground state's own program gives the stresses. Our own scripts fit the elastic constants to them, and apply the published formulas."}, "values": {"longitudinal_sound_speed_of_a_polycrystal_in_km/s": 4.85, "shear_sound_speed_of_a_polycrystal_in_km/s": 2.29, "Debye_mean_of_the_sound_speeds_in_km/s": 2.54, "highest_sound_speed_in_any_direction_in_km/s": 5.21, "lowest_sound_speed_in_any_direction_in_km/s": 1.69, "acoustic_impedance_of_a_polycrystal_in_MRayl": 41.2, "Debye_temperature_from_the_elastic_constants_in_K": 300, "least_lattice_thermal_conductivity_at_300_K_by_Cahill's_model_in_W/(m_K)": 0.76, "lattice_thermal_conductivity_at_300_K_by_Slack's_formula_in_W/(m_K)": null}, "structure": {"cell": {"a": 6.351}, "sites": [["Ni", "8c", 0.25, 0.25, 0.25], ["Zr", "4a", 0, 0, 0], ["Sn", "4b", 0.5, 0.5, 0.5]], "relaxed_in": "revPBE", "starting_structure": "a measured one from the Crystallography Open Database"}, "notes_on_the_results": {"notes": ["Sound, from the elastic constants by the DFT code's revPBE: in a polycrystal 4.85 km/s lengthwise and 2.29 in shear, from a bulk modulus of 140 GPa, a shear modulus of 44.6 GPa and a density of 8.49 g/cm³. Its acoustic impedance is 41.2 MRayl.", "The three waves' speeds in km/s are 4.51, 2.81 and 2.81 along a. Over all directions they range from 1.69 to 5.21.", "Debye temperature: 300 K, from a mean speed of 2.54 km/s, which is over the single crystal's directions and weights the slowest waves most.", "Cahill's model gives 0.76 W/(m K) at 300 K for the conductivity that its lattice would have as a glass, which is roughly the least that it could have.", "In revPBE it is a metal, whose electrons carry and scatter heat, so Slack's estimate is left out."]}, "run_times": {"this_calculation": ["revPBE relaxation in a fixed cell for the elastic constants, 2 runs (4 atoms, 17×17×17 k-mesh, 3 steps): 15 s each on 16 vCPUs (AMD EPYC)."]}}